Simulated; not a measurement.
{"property": "core-level binding energies and their shifts (XPS)", "surface": "amorphous Si₃N₄ with 4.3 NH₂ and 4.3 NH per nm²", "species": "InMe3 (trimethylindium), adsorbed whole. Its In is bonded to 1 N of the surface.", "structure_from": "r²SCAN+rVV10 in our DFT code relaxed it, after a search with a learned potential. It's the lowest structure found in which the adsorbate stays whole, but the search also met a lower product of a reaction. In that functional it lies at -1.26 eV from the clean slab and the free adsorbate.", "series": ["Core levels after adsorption of the compounds MMe3 on amorphous Si₃N₄ with 4.3 NH₂ and 4.3 NH per nm², changing the central atom M", "Core levels after adsorption of InMe3 on NHx-ended silicon nitride, changing its form and face"], "slab": "The slab was cut from a glass that learned NEP potentials quenched from the melt, and that r²SCAN+rVV10 relaxed to zero stress. Its lower part is held, and the cut bonds there are capped with H. The learned PET-MAD-S 1.6 annealed both the glass and the slab's top, and r²SCAN+rVV10 then chose among several forms. Here its cell has 31 Si, 46 N, 37 H, In and 3 C in all, on 1.16 nm², which makes 0.86 of the added species per nm². This is one patch of 1.2 nm² of one glass, whose sites differ from each other and from other patches'. Its top has tetrahedra that share an edge, which may be unusually reactive. The clean face is metastable, as a rearranged form of a slab of 105 atoms lies about 2.9 eV lower in r²SCAN+rVV10.", "definition": "A binding energy is the energy that takes one electron out of that atom's core shell, with the other electrons relaxed and the nuclei held, as in the main line of an X-ray photoelectron spectrum (XPS). It counts from the clean face's vacuum level, with the substrate's own lines held where they are on the clean face, as spectra are aligned in practice. A measured spectrum counts from the sample's Fermi level, and so lies several eV lower, so it's the distances between the lines here, the substrate's included, that compare with one. A shift is this line less the other, so that a positive one is a higher binding energy. Its initial-state part is the change in the depth of the shell's Kohn–Sham level without a hole, and its final-state part is the rest, which is negative where the hole is better screened. Satellites, multiplets and vibrations are left out.", "method": "Plane-wave PAW DFT in VASP 6.6.1, in r²SCAN, HSE06 and PBEsol, all on that one structure, with a cutoff of 450 eV, real-space projectors, Gaussian smearing of 0.05 eV, the Γ point, and the Coulomb kernel cut off across the vacuum. The PAW files are Si_GW, N_GW, H, In_d and C. Each energy is the difference of two self-consistent total energies, with and without the hole (ΔSCF). The hole is spherical and has no spin, and the rest of the core is frozen. The runs have no spin. The electron leaves the slab. Our own classical correction turns the thin slab, with a hole in every cell, into a thick solid with one hole. It treats the hole as a charge in a layered dielectric (after Komsa and Pasquarello, Phys. Rev. Lett. 110, 095505, 2013), whose permittivity is the slab's own answer to a field in r²SCAN. With a hole the bands' fillings are held, with few or no empty bands, so VASP's warnings of too few bands and of their order are expected. The energy is minimised until a step gains under 3 meV, or for at most 16 steps (twice, if those still gain over 30), in PBEsol from the ground state's orbitals, and then in each other functional from the last one's. That aims at the state which grows out of the ground state, though where the hole pulls an empty level down, electrons can drift into it. Charges are Bader's, from critic2, and count the hole's own. They're only a rough guide to a shift, since a hole makes its atom's basin swell, and the border between two atoms of one element moves easily. So a species' gain of Bader electrons overstates what the hole draws from the slab, most of all where its atom is bonded to the surface. A bond here is a distance within about 0.4 Å of the sum of two covalent radii.", "scale": "The calculation gives only differences, so each functional is made to match one measured line of each element, which no shift depends on: In 3d5/2 at 443.9 eV from the Fermi level in indium (as given by the X-Ray Data Booklet), with HSE06 made to match r²SCAN on InMe3 gas instead; C 1s at 290.84 eV in CH4 gas (as given by Wang and Chong, 2025); N 1s at 405.52 eV in NH3 gas (as given by Jana and Herbert, 2023); Si 2p3/2 at 107.1 eV in SiH4 gas (our estimate from the 107.3 eV that Ozaki et al., 2016 give for Si 2p, which we take for the doublet's centre). ", "known_errors": "Our lab check was on OH, water and small molecules on oxides, half of them on TiO₂. r²SCAN missed 14 measured shifts between two lines of one element in one sample by 0.30 eV on average, or 11% of their mean size (HSE06 by 0.31 eV and PBEsol by 0.29 eV), and by 1.1 at most, and had the right sign in 14 of the 14 of 0.2 eV or more. It missed 4 distances between lines of unlike elements by 0.34 eV on average, or 0.16% (HSE06 by 0.26 eV and PBEsol by 0.53 eV), and by 0.5 at most. That met our own marks. It had no case like this one, with such a species on this sort of substrate, so these values' errors may be larger. The scale of In is set in a metallic crystal, and carries over to other materials less well. On such scales r²SCAN's binding energies of gases were off from measurements by -0.1 to +0.1 eV for Sn, -1.2 to -0.3 eV for Ti, -1.1 to -0.3 eV for Cr, +0.3 to +0.4 eV for Fe and +0.2 to +0.9 eV for Co (at most 0.3%), and no other element was tested. A distance between such a line and another element's has that error too, and shifts between like compounds should be surer. On the molecules by which we chose the PAW files, r²SCAN's shifts differed on average from those of all-electron PySCF, whose whole core relaxes, by 0.04 eV for In (2%; 3 molecules; 0.08 eV in the final-state part alone), 0.05 eV for C (1%; 10 molecules; 0.03 eV in the final-state part alone), 0.04 eV for N (1%; 8 molecules; 0.02 eV in the final-state part alone) and 0.18 eV for Si (7%; 6 molecules; 0.11 eV in the final-state part alone). In tests on a few insulators and semiconductors, a line moved by 0.03 eV on average and 0.16 at most with the holes twice as far apart, at the same coverage (21 holes, in PBEsol); by 0.03 eV on average and 0.10 at most with a thicker slab (9 holes, in PBEsol); by 0.01 eV on average and 0.08 at most with a finer k-mesh (15 holes, in PBEsol); by 0.03 eV on average and 0.13 at most with a cutoff of 600 eV and exact projectors (9 holes, in r²SCAN). Between our thin slabs of one compound, the distance of the substrate's own lines from each other varies by up to about 0.4 eV (0.7 in SrTiO₃). No shift of a surface species from a free molecule was checked against measurements, and such a one also has the error of the face's vacuum level. The lines are for this coverage, and include the field of the species in the other cells. In three PBEsol tests outside metals, a quarter of the coverage moved a line by 0.14 to 0.37 eV, or 14 to 27% of the species' change to the vacuum level. A line also depends on its structure: bonds 0.02 Å shorter moved one molecule's Hf 4f by 0.22 eV.", "substrate": {"about": "Its own lines are of a hole on one atom near the clean slab's middle, which is only 5 Å under its outermost atoms, moved by their initial-state shifts to the mean of that element's atoms there.", "binding_energy_eV": {"Si 2p3/2": {"r²SCAN": 105.23, "HSE06": 105.27, "PBEsol": 105.11}, "N 1s": {"r²SCAN": 401.02, "HSE06": 401.07, "PBEsol": 401.17}}, "standard_deviation_of_those_atoms'_levels_in_r²SCAN_eV": {"Si": 0.29, "N": 0.36}, "electronic_permittivity_in_the_slab's_middle_in_r²SCAN": 4.1, "change_of_the_vacuum_level_from_the_clean_face's_in_r²SCAN_eV": 0.76}, "lines": [{"line": "In 3d5/2", "atom": "In1", "which_is": "In in InMe3, bonded to 3 C, and to N of the surface", "atoms_like_it_with_itself": 1, "bond_lengths_ang": {"C": [2.19, 2.19, 2.2], "surface N": [2.38]}, "height_over_the_clean_face's_outermost_heavy_atom_ang": 0.9, "binding_energy_eV": {"r²SCAN": 447.88, "HSE06": 447.86, "PBEsol": 447.85}, "shifts": [{"from": "free InMe3's In bonded to 3 C", "eV": {"r²SCAN": -2.62, "HSE06": -2.63, "PBEsol": -2.65}, "initial-state_part_in_r²SCAN_eV": -1.43, "final-state_part_in_r²SCAN_eV": -1.19}], "in_r²SCAN": {"bader_charge_without_and_with_the_hole_e": [1.27, 1.62], "species'_gain_of_bader_electrons_with_the_hole": 0.16, "correction_for_the_hole's_images_already_included_eV": 2.75}}, {"line": "C 1s", "atom": "C2", "which_is": "C in InMe3, bonded to 3 H and In", "atoms_like_it_with_itself": 3, "bond_lengths_ang": {"H": [1.09, 1.09, 1.09], "In": [2.19]}, "height_over_the_clean_face's_outermost_heavy_atom_ang": 0.2, "binding_energy_eV": {"r²SCAN": 287.34, "HSE06": 287.36, "PBEsol": 287.42}, "shifts": [{"from": "free InMe3's C bonded to 3 H and In", "eV": {"r²SCAN": -2.01, "HSE06": -2.03, "PBEsol": -2.06}, "initial-state_part_in_r²SCAN_eV": -0.88, "final-state_part_in_r²SCAN_eV": -1.13}], "in_r²SCAN": {"bader_charge_without_and_with_the_hole_e": [-0.36, -1.21], "species'_gain_of_bader_electrons_with_the_hole": 0.1, "range_of_the_like_atoms'_initial-state_shifts_from_this_one_eV": [-0.16, 0.06], "correction_for_the_hole's_images_already_included_eV": 2.65}}, {"line": "N 1s", "atom": "N3", "which_is": "surface N bonded to 2 H and Si, and to In of the species", "atoms_like_it_with_itself": 1, "bond_lengths_ang": {"H": [1.02, 1.02], "Si": [1.79], "species In": [2.38]}, "height_over_the_clean_face's_outermost_heavy_atom_ang": -0.9, "binding_energy_eV": {"r²SCAN": 402.85, "HSE06": 402.87, "PBEsol": 402.81}, "shifts": [{"from": "the substrate's own line", "eV": {"r²SCAN": 1.83, "HSE06": 1.8, "PBEsol": 1.64}, "initial-state_part_in_r²SCAN_eV": 1.31, "final-state_part_in_r²SCAN_eV": 0.52}], "in_r²SCAN": {"bader_charge_without_and_with_the_hole_e": [-1.59, -1.44], "correction_for_the_hole's_images_already_included_eV": 2.47}}], "agreement_of_the_functionals": {"shifts_whose_sign_they_agree_on": 3, "shifts_whose_sign_they_disagree_on": 0, "their_mean_span": "0.09 eV, or 4% of the shifts' mean size"}, "clean_face's_top_atoms'_binding_energies_in_r²SCAN_eV": ["N bonded to 2 H and Si, 1.0 Å deep: 402.50", "N bonded to H and 2 Si, 2.2 Å deep: 401.38", "N bonded to 3 Si, 3.2 Å deep: 400.43", "N bonded to 3 Si, 3.0 Å deep: 401.13"], "structure": {"about": "In Å, with z along the outward normal. The atoms with lines are numbered, and the rest of the species and the slab's nearest atoms follow.", "cell_ang": [[10.728, 0.0, 0.0], [0.593, 10.854, 0.0], [0.0, 0.0, 23.0]], "atoms": ["In1 0.00 0.00 0.00", "C2 1.61 1.28 -0.73", "N3 -1.51 0.35 -1.80", "C 0.65 -2.08 0.33", "H 0.66 -2.72 -0.56", "H 0.04 -2.57 1.09", "H 1.67 -2.04 0.73", "C -1.47 0.82 1.40", "H -2.38 0.20 1.40", "H -1.75 1.84 1.13", "H -1.08 0.84 2.42", "H 2.48 1.15 -0.09", "H 1.89 1.00 -1.75", "H 1.32 2.34 -0.73", "H -1.46 1.36 -1.93", "H -2.38 0.18 -1.30", "Si -1.53 -0.43 -3.41", "H 3.43 2.43 -1.40", "H -1.50 -2.75 -0.29", "H 2.40 -1.86 -1.35", "H 2.12 -0.67 -3.30", "N -0.76 -1.97 -3.19", "N -0.67 0.67 -4.47", "H -2.04 3.52 -1.12", "N 2.03 1.61 -4.52", "N -3.19 -0.56 -3.93", "H 3.88 -1.11 -1.64", "N -2.25 -2.81 -0.96", "H -3.85 -1.46 -1.31", "N 4.13 3.09 -1.71", "N -0.64 -4.69 -2.46", "N 3.21 -1.80 -1.94", "N 1.66 -0.89 -4.17", "H 2.85 4.47 -2.35", "Si -1.72 -3.27 -2.54", "N -2.59 2.38 -4.01", "N 1.76 -3.41 -3.52", "H 4.75 3.31 -0.94"]}, "run_times": ["the ground state of a slab in VASP, in PBEsol and then r²SCAN and then HSE06, with its answer to a field (118 atoms): 756 s on 16 vCPUs (AMD EPYC).", "a core hole of a slab in VASP, in PBEsol and then r²SCAN and then HSE06, 3 runs (118 atoms): 329 to 502 s each on 16 vCPUs (AMD EPYC)."]}